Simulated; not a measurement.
{"series": "A free film of polar orthorhombic (Pca2₁) ZrO2 with (110) faces, 8 layers of cations thick, at its crystal's own lattice, with n × (H2O taken up) on each face of the cell", "what_changes": "the number n", "about": "These values are gathered from the members' own records, and the series may have further members that aren't given here. A pair of members is compared in the methods that have both. The methods disagree on it if two put it in opposite orders, each by more than any stated margin, and it's otherwise too close to tell if one is within that margin. Signs are counted likewise. A percentage is null where the mean size is within the margin. Agreement between methods doesn't show that they're right.", "quantities": [{"quantity": "the mean surface energy of its two faces, against free H2O at 0 K, in J/m²", "methods_and_checks": ["Single points, in VASP unless another code is named, on r²SCAN+rVV10 structures that the learned potential PET-MAD searched, at 0 K with static nuclei. One-shot HSE06 is HSE06's energy and levels on r²SCAN+rVV10's orbitals, without self-consistency. r²SCAN+rVV10's adsorption energies of water, with no vibrations, against 10 heats measured on oxides' powders: 39% off on average (our mark is 25%), and 10 are too large in size; the changes between them are 59% off (mark 50%), and 26 of 33 go the right way. This missed our marks. r²SCAN+rVV10's adsorption energies of water and ammonia, with no vibrations, against 6 from thermal desorption off single faces of TiO2 and MgO: 24% off on average (our mark is 25%), and 5 are too large in size; the changes between them are 40% off (mark 50%), and 6 of 6 go the right way. This met our marks. r²SCAN+rVV10's surface energies with water, against 7 measured on powders: 62% off on average (our mark is 25%), and 0 are too large in size; the changes between them are 92% off (mark 50%), and 13 of 17 go the right way. This missed our marks. A search with twice the effort, from another seed, found a lower form, by over 0.02 J/m², in 3 of 34 films with an ending or moved ions that keep their phase. The largest gain was 0.09 J/m², or 8% of their mean surface energy. The records give the forms so found, but a film with no such start may have missed as much."], "members": [{"member": "n = 1", "r²SCAN+rVV10": 0.939, "r²SCAN": 0.756, "PBEsol": 0.698, "LDA": 0.766, "one-shot HSE06": 0.676}, {"member": "n = 2", "r²SCAN+rVV10": 0.198, "r²SCAN": 0.075, "PBEsol": 0.071, "LDA": -0.016, "one-shot HSE06": 0.067}, {"member": "n = 3", "r²SCAN+rVV10": -0.319, "r²SCAN": -0.366, "PBEsol": -0.408, "LDA": -0.705, "one-shot HSE06": -0.266}, {"member": "n = 4", "note": "Some of its molecules are on no cation, and its levels depend on how those are turned, so they aren't compared.", "r²SCAN+rVV10": -0.67, "r²SCAN": -0.658, "PBEsol": -0.712, "LDA": -1.146, "one-shot HSE06": -0.484}, {"member": "n = 5", "note": "Some of its molecules are on no cation, and its levels depend on how those are turned, so they aren't compared.", "r²SCAN+rVV10": -0.945, "r²SCAN": -0.894, "PBEsol": -1.002, "LDA": -1.584, "one-shot HSE06": -0.685}], "agreement": {"margin": 0.02, "all methods": {"on_each_member's_sign": {"agree": 4, "disagree": 0, "too_close_to_tell": 1}, "on_each_pair's_order": {"agree": 10, "disagree": 0}}, "r²SCAN against r²SCAN+rVV10": {"on_each_member's_sign": {"agree": 5, "disagree": 0}, "on_each_pair's_order": {"agree": 10, "disagree": 0}, "mean_difference": -0.058, "mean_absolute_difference_as_percent_of_the_mean_size": 13.5, "mean_absolute_difference_in_changes_between_members_as_percent_of_their_mean_size": 13.0}, "PBEsol against r²SCAN+rVV10": {"on_each_member's_sign": {"agree": 5, "disagree": 0}, "on_each_pair's_order": {"agree": 10, "disagree": 0}, "mean_difference": -0.111, "mean_absolute_difference_as_percent_of_the_mean_size": 18.1, "mean_absolute_difference_in_changes_between_members_as_percent_of_their_mean_size": 10.1}, "LDA against r²SCAN+rVV10": {"on_each_member's_sign": {"agree": 4, "disagree": 0, "too_close_to_tell": 1}, "on_each_pair's_order": {"agree": 10, "disagree": 0}, "mean_difference": -0.378, "mean_absolute_difference_as_percent_of_the_mean_size": 61.5, "mean_absolute_difference_in_changes_between_members_as_percent_of_their_mean_size": 25.8}, "one-shot HSE06 against r²SCAN+rVV10": {"on_each_member's_sign": {"agree": 5, "disagree": 0}, "on_each_pair's_order": {"agree": 10, "disagree": 0}, "mean_difference": 0.021, "mean_absolute_difference_as_percent_of_the_mean_size": 29.1, "mean_absolute_difference_in_changes_between_members_as_percent_of_their_mean_size": 29.4}}}, {"quantity": "the film's energy over the compound's usual crystal, against free H2O at 0 K, in meV per cation", "methods_and_checks": ["Single points, in VASP unless another code is named, on r²SCAN+rVV10 structures that the learned potential PET-MAD searched, at 0 K with static nuclei. One-shot HSE06 is HSE06's energy and levels on r²SCAN+rVV10's orbitals, without self-consistency. r²SCAN+rVV10's adsorption energies of water, with no vibrations, against 10 heats measured on oxides' powders: 39% off on average (our mark is 25%), and 10 are too large in size; the changes between them are 59% off (mark 50%), and 26 of 33 go the right way. This missed our marks. r²SCAN+rVV10's adsorption energies of water and ammonia, with no vibrations, against 6 from thermal desorption off single faces of TiO2 and MgO: 24% off on average (our mark is 25%), and 5 are too large in size; the changes between them are 40% off (mark 50%), and 6 of 6 go the right way. This met our marks. r²SCAN+rVV10's surface energies with water, against 7 measured on powders: 62% off on average (our mark is 25%), and 0 are too large in size; the changes between them are 92% off (mark 50%), and 13 of 17 go the right way. This missed our marks. A search with twice the effort, from another seed, found a lower form, by over 0.02 J/m², in 3 of 34 films with an ending or moved ions that keep their phase. The largest gain was 0.09 J/m², or 8% of their mean surface energy. The records give the forms so found, but a film with no such start may have missed as much."], "members": [{"member": "n = 1", "r²SCAN+rVV10": 307.1, "r²SCAN": 269.1, "PBEsol": 254.6, "LDA": 262.2, "one-shot HSE06": 258.4}, {"member": "n = 2", "r²SCAN+rVV10": 92.1, "r²SCAN": 71.6, "PBEsol": 72.8, "LDA": 35.4, "one-shot HSE06": 81.7}, {"member": "n = 3", "r²SCAN+rVV10": -57.8, "r²SCAN": -56.3, "PBEsol": -65.9, "LDA": -164.4, "one-shot HSE06": -14.7}, {"member": "n = 4", "note": "Some of its molecules are on no cation, and its levels depend on how those are turned, so they aren't compared.", "r²SCAN+rVV10": -159.6, "r²SCAN": -140.9, "PBEsol": -154.1, "LDA": -292.3, "one-shot HSE06": -78.0}, {"member": "n = 5", "note": "Some of its molecules are on no cation, and its levels depend on how those are turned, so they aren't compared.", "r²SCAN+rVV10": -239.2, "r²SCAN": -209.4, "PBEsol": -238.2, "LDA": -419.3, "one-shot HSE06": -136.4}], "agreement": {"margin": 3.0, "all methods": {"on_each_member's_sign": {"agree": 5, "disagree": 0}, "on_each_pair's_order": {"agree": 10, "disagree": 0}}, "r²SCAN against r²SCAN+rVV10": {"on_each_member's_sign": {"agree": 5, "disagree": 0}, "on_each_pair's_order": {"agree": 10, "disagree": 0}, "mean_difference": -1.7, "mean_absolute_difference_as_percent_of_the_mean_size": 12.7, "mean_absolute_difference_in_changes_between_members_as_percent_of_their_mean_size": 13.0}, "PBEsol against r²SCAN+rVV10": {"on_each_member's_sign": {"agree": 5, "disagree": 0}, "on_each_pair's_order": {"agree": 10, "disagree": 0}, "mean_difference": -14.7, "mean_absolute_difference_as_percent_of_the_mean_size": 10.1, "mean_absolute_difference_in_changes_between_members_as_percent_of_their_mean_size": 10.1}, "LDA against r²SCAN+rVV10": {"on_each_member's_sign": {"agree": 5, "disagree": 0}, "on_each_pair's_order": {"agree": 10, "disagree": 0}, "mean_difference": -104.0, "mean_absolute_difference_as_percent_of_the_mean_size": 60.9, "mean_absolute_difference_in_changes_between_members_as_percent_of_their_mean_size": 25.8}, "one-shot HSE06 against r²SCAN+rVV10": {"on_each_member's_sign": {"agree": 5, "disagree": 0}, "on_each_pair's_order": {"agree": 10, "disagree": 0}, "mean_difference": 33.7, "mean_absolute_difference_as_percent_of_the_mean_size": 33.5, "mean_absolute_difference_in_changes_between_members_as_percent_of_their_mean_size": 29.4}}}, {"quantity": "the film's gap, in eV", "methods_and_checks": ["Single points, in VASP unless another code is named, on r²SCAN+rVV10 structures that the learned potential PET-MAD searched, at 0 K with static nuclei. One-shot HSE06 is HSE06's energy and levels on r²SCAN+rVV10's orbitals, without self-consistency. The crystals' ionisation energies in HSE06, one-shot or self-consistent, against 9 from photoemission on oxides and GaN: 7% off on average (our mark is 10%), and 3 are too large in size; the changes between them are 71% off (mark 50%), and 24 of 27 go the right way. This missed our marks. A search with twice the effort, from another seed, found a lower form, by over 0.02 J/m², in 3 of 34 films with an ending or moved ions that keep their phase. The largest gain was 0.09 J/m², or 8% of their mean surface energy. The records give the forms so found, but a film with no such start may have missed as much. With hydrogen on the faces, the levels depend on which of several nearly tied arrangements is lowest. In 33 of our first 94 watered films with several forms, those within 0.1 eV of each other differed by over 0.5 eV in the vacuum's step, and by up to 1.9 eV, or 30% of an ionisation energy. One-shot gaps are wider than self-consistent ones by 10% in TiO2, 32% in CeO2, and within 5% of them in our other compounds that had both."], "members": [{"member": "n = 1", "r²SCAN+rVV10": 4.36, "one-shot HSE06": 5.59}, {"member": "n = 2", "r²SCAN+rVV10": 4.56, "one-shot HSE06": 5.78}, {"member": "n = 3", "r²SCAN+rVV10": 4.53, "one-shot HSE06": 5.75}, {"member": "n = 4", "note": "Some of its molecules are on no cation, and its levels depend on how those are turned, so they aren't compared."}, {"member": "n = 5", "note": "Some of its molecules are on no cation, and its levels depend on how those are turned, so they aren't compared."}], "agreement": {"margin": 0.05, "one-shot HSE06 against r²SCAN+rVV10": {"on_each_member's_sign": {"agree": 3, "disagree": 0}, "on_each_pair's_order": {"agree": 2, "disagree": 0, "too_close_to_tell": 1}, "mean_difference": 1.22, "mean_absolute_difference_as_percent_of_the_mean_size": 27.3, "mean_absolute_difference_in_changes_between_members_as_percent_of_their_mean_size": 5.0}}}, {"quantity": "the crystal's ionisation energy through the film's faces, as their mean, in eV", "methods_and_checks": ["Single points, in VASP unless another code is named, on r²SCAN+rVV10 structures that the learned potential PET-MAD searched, at 0 K with static nuclei. One-shot HSE06 is HSE06's energy and levels on r²SCAN+rVV10's orbitals, without self-consistency. The crystals' ionisation energies in HSE06, one-shot or self-consistent, against 9 from photoemission on oxides and GaN: 7% off on average (our mark is 10%), and 3 are too large in size; the changes between them are 71% off (mark 50%), and 24 of 27 go the right way. This missed our marks. A search with twice the effort, from another seed, found a lower form, by over 0.02 J/m², in 3 of 34 films with an ending or moved ions that keep their phase. The largest gain was 0.09 J/m², or 8% of their mean surface energy. The records give the forms so found, but a film with no such start may have missed as much. With hydrogen on the faces, the levels depend on which of several nearly tied arrangements is lowest. In 33 of our first 94 watered films with several forms, those within 0.1 eV of each other differed by over 0.5 eV in the vacuum's step, and by up to 1.9 eV, or 30% of an ionisation energy. One-shot gaps are wider than self-consistent ones by 10% in TiO2, 32% in CeO2, and within 5% of them in our other compounds that had both."], "members": [{"member": "n = 1", "r²SCAN+rVV10": 6.37, "one-shot HSE06": 7.12}, {"member": "n = 2", "r²SCAN+rVV10": 6.67, "one-shot HSE06": 7.42}, {"member": "n = 3", "r²SCAN+rVV10": 5.87, "one-shot HSE06": 6.62}, {"member": "n = 4", "note": "Some of its molecules are on no cation, and its levels depend on how those are turned, so they aren't compared."}, {"member": "n = 5", "note": "Some of its molecules are on no cation, and its levels depend on how those are turned, so they aren't compared."}], "agreement": {"margin": 0.05, "one-shot HSE06 against r²SCAN+rVV10": {"on_each_member's_sign": {"agree": 3, "disagree": 0}, "on_each_pair's_order": {"agree": 3, "disagree": 0}, "mean_difference": 0.75, "mean_absolute_difference_as_percent_of_the_mean_size": 11.9, "mean_absolute_difference_in_changes_between_members_as_percent_of_their_mean_size": 0.0}}}, {"quantity": "the energy of the change from the bare film, against free H2O at 0 K, in eV for each (H2O taken up)", "methods_and_checks": ["Single points, in VASP unless another code is named, on r²SCAN+rVV10 structures that the learned potential PET-MAD searched, at 0 K with static nuclei. One-shot HSE06 is HSE06's energy and levels on r²SCAN+rVV10's orbitals, without self-consistency. r²SCAN+rVV10's adsorption energies of water, with no vibrations, against 10 heats measured on oxides' powders: 39% off on average (our mark is 25%), and 10 are too large in size; the changes between them are 59% off (mark 50%), and 26 of 33 go the right way. This missed our marks. r²SCAN+rVV10's adsorption energies of water and ammonia, with no vibrations, against 6 from thermal desorption off single faces of TiO2 and MgO: 24% off on average (our mark is 25%), and 5 are too large in size; the changes between them are 40% off (mark 50%), and 6 of 6 go the right way. This met our marks. r²SCAN+rVV10's surface energies with water, against 7 measured on powders: 62% off on average (our mark is 25%), and 0 are too large in size; the changes between them are 92% off (mark 50%), and 13 of 17 go the right way. This missed our marks. A search with twice the effort, from another seed, found a lower form, by over 0.02 J/m², in 3 of 34 films with an ending or moved ions that keep their phase. The largest gain was 0.09 J/m², or 8% of their mean surface energy. The records give the forms so found, but a film with no such start may have missed as much."], "members": [{"member": "n = 1", "r²SCAN+rVV10": -2.194, "r²SCAN": -2.084, "PBEsol": -1.923, "LDA": -2.219, "one-shot HSE06": -1.985}, {"member": "n = 2", "r²SCAN+rVV10": -1.957, "r²SCAN": -1.832, "PBEsol": -1.689, "LDA": -2.017, "one-shot HSE06": -1.699}, {"member": "n = 3", "r²SCAN+rVV10": -1.705, "r²SCAN": -1.562, "PBEsol": -1.496, "LDA": -1.877, "one-shot HSE06": -1.39}, {"member": "n = 4", "note": "Some of its molecules are on no cation, and its levels depend on how those are turned, so they aren't compared.", "r²SCAN+rVV10": -1.482, "r²SCAN": -1.341, "PBEsol": -1.298, "LDA": -1.664, "one-shot HSE06": -1.169}, {"member": "n = 5", "note": "Some of its molecules are on no cation, and its levels depend on how those are turned, so they aren't compared.", "r²SCAN+rVV10": -1.313, "r²SCAN": -1.182, "PBEsol": -1.173, "LDA": -1.534, "one-shot HSE06": -1.029}], "agreement": {"margin": 0.03, "all methods": {"on_each_member's_sign": {"agree": 5, "disagree": 0}, "on_each_pair's_order": {"agree": 10, "disagree": 0}}, "r²SCAN against r²SCAN+rVV10": {"on_each_member's_sign": {"agree": 5, "disagree": 0}, "on_each_pair's_order": {"agree": 10, "disagree": 0}, "mean_difference": 0.13, "mean_absolute_difference_as_percent_of_the_mean_size": 7.5, "mean_absolute_difference_in_changes_between_members_as_percent_of_their_mean_size": 3.7}, "PBEsol against r²SCAN+rVV10": {"on_each_member's_sign": {"agree": 5, "disagree": 0}, "on_each_pair's_order": {"agree": 10, "disagree": 0}, "mean_difference": 0.214, "mean_absolute_difference_as_percent_of_the_mean_size": 12.4, "mean_absolute_difference_in_changes_between_members_as_percent_of_their_mean_size": 15.5}, "LDA against r²SCAN+rVV10": {"on_each_member's_sign": {"agree": 5, "disagree": 0}, "on_each_pair's_order": {"agree": 10, "disagree": 0}, "mean_difference": -0.132, "mean_absolute_difference_as_percent_of_the_mean_size": 7.6, "mean_absolute_difference_in_changes_between_members_as_percent_of_their_mean_size": 23.0}, "one-shot HSE06 against r²SCAN+rVV10": {"on_each_member's_sign": {"agree": 5, "disagree": 0}, "on_each_pair's_order": {"agree": 10, "disagree": 0}, "mean_difference": 0.276, "mean_absolute_difference_as_percent_of_the_mean_size": 15.9, "mean_absolute_difference_in_changes_between_members_as_percent_of_their_mean_size": 11.9}}}, {"quantity": "the mean surface stress, in N/m", "methods_and_checks": ["Single points, in VASP unless another code is named, on r²SCAN+rVV10 structures that the learned potential PET-MAD searched, at 0 K with static nuclei. One-shot HSE06 is HSE06's energy and levels on r²SCAN+rVV10's orbitals, without self-consistency. It hasn't been checked against measurements. A search with twice the effort, from another seed, found a lower form, by over 0.02 J/m², in 3 of 34 films with an ending or moved ions that keep their phase. The largest gain was 0.09 J/m², or 8% of their mean surface energy. The records give the forms so found, but a film with no such start may have missed as much."], "members": [{"member": "n = 1", "r²SCAN+rVV10": -0.29}, {"member": "n = 2", "r²SCAN+rVV10": -1.02}, {"member": "n = 3", "r²SCAN+rVV10": -0.42}, {"member": "n = 4", "note": "Some of its molecules are on no cation, and its levels depend on how those are turned, so they aren't compared.", "r²SCAN+rVV10": -0.26}, {"member": "n = 5", "note": "Some of its molecules are on no cation, and its levels depend on how those are turned, so they aren't compared.", "r²SCAN+rVV10": -0.98}]}, {"quantity": "the polar shift in the film's middle, as a percentage of the crystal's", "methods_and_checks": ["Single points, in VASP unless another code is named, on r²SCAN+rVV10 structures that the learned potential PET-MAD searched, at 0 K with static nuclei. One-shot HSE06 is HSE06's energy and levels on r²SCAN+rVV10's orbitals, without self-consistency. It hasn't been checked against measurements. A search with twice the effort, from another seed, found a lower form, by over 0.02 J/m², in 3 of 34 films with an ending or moved ions that keep their phase. The largest gain was 0.09 J/m², or 8% of their mean surface energy. The records give the forms so found, but a film with no such start may have missed as much. With hydrogen on the faces, the levels depend on which of several nearly tied arrangements is lowest. In 33 of our first 94 watered films with several forms, those within 0.1 eV of each other differed by over 0.5 eV in the vacuum's step, and by up to 1.9 eV, or 30% of an ionisation energy."], "members": [{"member": "n = 1", "r²SCAN+rVV10": 94.0}, {"member": "n = 2", "r²SCAN+rVV10": 95.0}, {"member": "n = 3", "r²SCAN+rVV10": 96.0}, {"member": "n = 4", "note": "Some of its molecules are on no cation, and its levels depend on how those are turned, so they aren't compared.", "r²SCAN+rVV10": 96.0}, {"member": "n = 5", "note": "Some of its molecules are on no cation, and its levels depend on how those are turned, so they aren't compared.", "r²SCAN+rVV10": 95.0}]}]}